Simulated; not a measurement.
{"formula": "Ba10Cu5O17", "space_group": "P-1", "property": "Bader charges", "method": {"name": "r²SCAN, with Bader's analysis of the density", "program": "our DFT code", "known_error": "In our tests on over 100 crystals, our DFT code's and VASP's mean charges of an element differed by 0.01 e in the median, and by about 0.3 e at most, in perchlorates, where our DFT code's match a calculation with all the electrons."}, "notes": ["Sites are numbered by element in the order of the structure's list, and are given only where an element's atoms differ by 0.05 e or more.", "A Bader charge is not an oxidation state: in a salt it's usually smaller, and in an alloy it also counts how the atoms share the space.", "Our own script averages the atoms' charges, and gives any maximum of the density on a bond between two like atoms of a non-metal or metalloid to those atoms.", "Electrons between the atoms, as in an electride, count as an atom's unless the density has a maximum there.", "The remaining notes are on the crystal's structure and ground state.", "Without a U, r²SCAN can turn an insulating oxide or halide with moments into a metal.", "r²SCAN can give a metal moments that are too large, or that the real one lacks, and can choose the wrong order."], "values": {"mean_charges_e": {"Ba": 1.53, "Cu": 1.14, "O": -1.23}, "charges_of_unlike_sites_e": {"Cu1": 1.08, "Cu2": 1.18, "Cu3": 1.12, "O1": -1.21, "O2": -1.13, "O3": -1.26, "O4": -1.27, "O5": -1.21, "O6": -1.27, "O7": -1.29, "O8": -1.15, "O9": -1.29}, "mean_basin_volumes_Å3": {"Ba": 23.5, "Cu": 10.5, "O": 13.8}}, "structure": {"cell": {"a": 5.707, "b": 8.989, "c": 10.693, "alpha": 93.84, "beta": 91.67, "gamma": 107.13}, "sites": [["Ba", "2i", 0.0351, 0.0304, 0.684], ["Ba", "2i", 0.1995, 0.3733, 0.9109], ["Ba", "2i", 0.2185, 0.4288, 0.283], ["Ba", "2i", 0.3956, 0.7729, 0.5127], ["Ba", "2i", 0.4111, 0.8253, 0.882], ["Cu", "1a", 0, 0, 0], ["Cu", "2i", 0.2074, 0.3988, 0.6008], ["Cu", "2i", 0.3831, 0.7929, 0.206], ["O", "1h", 0.5, 0.5, 0.5], ["O", "2i", 0.0774, 0.6917, 0.3072], ["O", "2i", 0.0884, 0.1759, 0.1161], ["O", "2i", 0.0988, 0.2291, 0.4747], ["O", "2i", 0.2786, 0.0854, 0.914], ["O", "2i", 0.28, 0.5842, 0.711], ["O", "2i", 0.2849, 0.632, 0.0748], ["O", "2i", 0.4107, 0.2968, 0.7036], ["O", "2i", 0.4524, 0.9812, 0.3089]], "relaxed_in": "r²SCAN", "starting_structure": "a calculated one from the Materials Project"}, "ground_state": {"method": "r²SCAN", "program": "our DFT code", "energy_above_hull_meV_per_atom": 40, "magnetic_order": "antiferromagnetic"}, "run_times": {"this_property": ["Our DFT code, r²SCAN single point with Bader charges (64 atoms, 96 k-points, spin-polarised): 23 min on 16 vCPUs (AMD EPYC)."]}}